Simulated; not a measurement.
{"formula": "BaCuAl2", "space_group": "R-3m", "property": "optical response and colour of a metal", "method": {"name": "r²SCAN", "program": "dft", "known_error": "In our tests on 21 metals, its reflectance near 633 nm missed the measured one by 4 percentage points in the median, but by 19 to 28 in copper, TiN and AuAl₂, and in an earlier test by 38 in VN."}, "notes": ["The spectrum is that of independent particles, without local fields or spin–orbit coupling. The free electrons' damping isn't calculated, but taken as 0.1 eV. The transitions between bands are smeared by 0.1 eV, and their lifetimes, which would smooth peaks and dips, are left out.", "A reflectance is a flat surface's at normal incidence, and the colour is that of its mirror reflection in daylight. They and ε are means over polarisations. The film is free-standing and has that mean ε, and the sunlight is AM1.5G. The sphere is far smaller than the wavelength, and a value for a range is a mean over photon energy. The dip is the lowest clear local minimum from 390 to 750 nm, and its place is only rough.", "r²SCAN puts the filled d bands of Cu too high, so any transitions from them begin too low, in a true metal by some tenths of an eV. These are the figures of the magnetic order that is given, and can change much with that order. The plasma energy and colour can be far off if the moments are false.", "The lowest plasmon is taken as the first energy at which ε₁ rises through zero with an ε₂ under 2, or under 5 if that zero is sharp. The strongest peak of energy loss can lie far higher. Over 8 eV ε₁ often grazes zero, so the plasmon can be many eV wide, and another zero could have counted. Its energy hasn't been tested against measurement."], "caution": "The crystal's structure or ground state is in some doubt; see the notes after the results.", "values": {"unscreened_plasma_energy_of_free_electrons_eV": 4.36, "least_unscreened_plasma_energy_over_polarisations_eV": 3.11, "polarisation_of_plasmon_and_onset": "across c", "lowest_plasmon_eV": 10.69, "interband_onset_eV": null, "reflectance_percent": {"450 nm": 39, "550 nm": 43, "633 nm": 42, "650 nm": 42}, "permittivity_at_633_nm": {"ε1": 1.4, "ε2": 11}, "dip_in_reflectance": {"wavelength_nm": 450, "reflectance_percent": 39}, "interband_ε2": {"0.5 eV": 27, "0.75 eV": 17, "1 eV": 16, "1.25 eV": 14, "1.5 eV": 11, "2 eV": 11, "3 eV": 12, "5 eV": 5.7}, "colour_CIELAB": {"L*": 71, "a*": -2, "b*": 4, "C*": 4}, "sunlight_absorbed_by_an_opaque_piece_percent": 50, "daylight_through_a_10_nm_film_percent": 39, "width_of_hyperbolic_range_eV": 0.0, "absorption_of_a_small_sphere_in_water_um2_per_um3": {"400 to 700 nm": 17, "700 to 1350 nm": 9.3}, "mean_interband_ε2_from_800_to_2500_nm": 16}, "structure": {"cell": {"a": 4.284, "c": 18.739}, "sites": [["Ba", "3a", 0, 0, 0], ["Cu", "3b", 0, 0, 0.5], ["Al", "6c", 0, 0, 0.1955]], "relaxed_in": "r²SCAN", "starting_structure": "a calculated one from the Alexandria database"}, "ground_state": {"method": "r²SCAN", "program": "dft", "energy_above_hull_meV_per_atom": 70, "magnetic_order": "ferromagnetic", "kind_of_order_is_decided_in_this_method": false}, "notes_on_the_results": {"notes": ["The free electrons' plasma energy is 4.36 eV (4.9 across c and 3.1 along c). The plasmon is given for light polarised across c, where the crystal conducts best. That polarisation's ε₁ first rises through zero at 2.63 eV, but with an ε₂ of 11 that is too damped to count as a plasmon. The lowest zero that is sharp, or has little loss, is the plasmon at 10.69 eV.", "Up to 8 eV, the mean ε₂ of the transitions between bands has a local peak of 12 at 3.3 eV. For light polarised across c, the ε₂ of the transitions between bands is already over 1 at 0.3 eV, the lowest energy that is looked at, so no onset is given. A clear window, in which it stays under 1 just above the plasmon, is looked for only where the plasmon lies under 5 eV.", "At 633 nm, by axis, ε is −1.2 + 14i across c and 6.4 + 5.4i along c. Depending on the polarisation, it reflects 49% across c and 27% along c, a contrast of 22 points.", "The absorption of a small sphere of it in water has no strong, clear peak between 0.5 and 5 eV, but rises to 105 μm² per μm³ by 5 eV. The sphere's plasmon needs ε₁ near −3.5 and a small ε₂.", "From 1.13 eV to 2.62 eV, ε₁ is negative for one polarisation and positive for another, and that is the widest of several such stretches. But to count as hyperbolic it has to be larger in size than ε₂ in both, and no such range is 0.05 eV wide. Within that stretch it comes nearest at 1.44 eV, where ε is −8.4 + 17i across c and 3.0 + 5.6i along c.", "The remaining notes are on the crystal's structure and ground state.", "The crystal lies 70 meV per atom above another structure of this formula, one built by analogy with a form of MgCuAl₂, in space group Cmcm.", "DFT often gives a metal weak moments that the real one lacks, so this one's may not be real."]}, "run_times": {"this_property": ["r²SCAN single point with independent-particle optics (4 atoms, 2,560 k-points, 53 bands, k·p interpolation between the k-points, spin-polarised): 34 s on 16 vCPUs (AMD EPYC)."]}}